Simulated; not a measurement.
{"formula": "CsAu", "space_group": "Cmcm", "property": "electric field gradients and quadrupole couplings", "method": {"name": "r²SCAN", "program": "dft", "known_error": "These runs use's own PAW data, which differ from the ground state's."}, "notes": ["The gradients are for atoms at rest. Vzz is the tensor's principal value of largest size. A coupling is the size of eQVzz/h, for the isotope's tabulated quadrupole moment Q (Stone, IAEA, INDC(NDS)-0833, 2021).", "Spin–orbit coupling is left out, which can move the gradients at and beside Au. In our tests it moved some heavy elements' by next to nothing, and Bi's in Bi₂Se₃ by over half.", "The remaining notes are on the crystal's structure and ground state.", "In an intermetallic compound, boride, carbide or silicide of a transition metal, the gap in r²SCAN can be too wide as well as too narrow."], "structure": {"cell": {"a": 5.053, "b": 12.71, "c": 4.998}, "sites": [["Cs", "4c", 0, 0.1411, 0.25], ["Au", "4c", 0, 0.4392, 0.25]], "relaxed_in": "r²SCAN", "starting_structure": "a calculated one from the Alexandria database"}, "values": {"sites": {"Cs": {"Vzz_1e21_V_per_m2": -4.06, "asymmetry": 0.38, "isotope": "133Cs", "quadrupole_coupling_size_MHz": 0.336, "highest_NQR_line_MHz": 0.071}, "Au": {"Vzz_1e21_V_per_m2": 18.8, "asymmetry": 0.65, "Vzz_axis": "along a", "isotope": "197Au", "quadrupole_coupling_size_MHz": 249, "highest_NQR_line_MHz": 133}}}, "ground_state": {"method": "r²SCAN", "program": "dft", "energy_above_hull_meV_per_atom": 0, "magnetic_order": "none"}, "notes_on_the_results": {"notes": ["By Löwdin's projections in the DFT code, Au's d orbitals hold 9.80 electrons, and dxy + dx²−y² − (dxz + dyz)/2 − dz² is 0.00, with z along the axis of Vzz. These counts move charge from anions to cations, so they compare only between sites with like neighbours, and to about 0.03 electron. A positive imbalance makes Vzz more positive, but uneven p orbitals, which aren't counted, often outweigh it.", "The gradient at Au is less sure than the known error says. Those of linear gold(I) were 11 to 38% too small, and those of square-planar gold(III) up to 1.9 mm/s off, most of all where the measured one is near zero."]}, "run_times": {"this_property": ["r²SCAN single point with electric field gradients (4 atoms, 256 k-points): 20 s on 4 vCPUs (Intel Xeon).", "r²SCAN single point (4 atoms, 256 k-points): 13 s on 4 vCPUs (Intel Xeon).", "Together these used 2.2 vCPU-minutes."]}}